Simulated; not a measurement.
{"formula": "Ba4Y2Cu5PdO14", "space_group": "Fmmm", "property": "phonon spectrum", "method": {"name": "harmonic phonons by finite displacements in r²SCAN", "program": "Our DFT code for the forces and phonopy 4.13 for the interpolation, with our own scripts for the force constants and sums", "known_error": "In our tests of r²SCAN, 11 of 136 crystals with a measured structure had an imaginary mode, and in 7 crystals whose lowest mode was at 20i to 73i cm⁻¹, VASP's lay within 9 cm⁻¹ of it."}, "notes": ["The force constants are from frozen waves at 5 distinct wavevectors, on a superlattice that is at least 10 Å across.", "The electrons are smeared by 0.15 eV, which weakens any anomaly that comes from the Fermi surface.", "The zone's boundary is listed only where a wave doubles the cell.", "But for a few atoms, the crystal's cell is nearly 2 copies of a smaller one.", "The smaller cell's bands and phonon branches are folded into this one's zone, so a gap may be direct, or a state or mode lie at Γ, only by that folding.", "The forces are those of its calculated ferrimagnetic order at 0 K.", "The k-points can move a metal's low modes far: in our tests a denser mesh raised one by half in one metal, and made a large imaginary one real in another.", "The spectrum is that of this magnetic state, and weak moments that the real metal lacks could hide an instability.", "The dispersion's lines are in the reciprocal axes of the conventional cell, and run from Γ up to the wave that doubles the primitive cell. A point with * is interpolated, which is least sure for the lowest branches, and can make a real mode imaginary.", "A negative frequency is an imaginary one.", "Wavevectors q are in the reciprocal axes of the conventional cell.", "The remaining notes are on the crystal's structure and ground state.", "r²SCAN binds monovalent Cu in oxides too weakly against divalent Cu and the metal, by about 0.1 eV for each Cu atom in our test against measurement. So it makes Cu₂O unstable against CuO and Cu, though the real one is stable.", "Without a U, r²SCAN can turn an insulating oxide or halide with moments into a metal.", "r²SCAN can give a metal moments that are too large, or that the real one lacks, and can choose the wrong order."], "caution": "Some of these results are doubtful; see the notes after them.", "values": {"has_imaginary_modes": true, "most_imaginary_frequency_cm-1": -158, "most_imaginary_at": "q = (1, 0, 0)", "highest_frequency_cm-1": 595, "optical_frequencies_at_gamma_cm-1": [-157, -90, -79, 61, 75, 77, 77, 89, 95, 95, 102, 105, 115, 116, 121, 123, 124, 133, 135, 135, 135, 135, 137, 144, 162, 162, 163, 167, 168, 174, 181, 187, 202, 216, 221, 223, 224, 240, 242, 257, 275, 278, 287, 287, 292, 298, 300, 303, 313, 334, 336, 338, 338, 353, 355, 357, 379, 384, 392, 400, 404, 423, 438, 484, 496, 502, 525, 531, 531, 538, 550, 560, 576, 583, 591], "frequencies_at_zone_boundary_cm-1": {"q = (0, 1, 0)": [-158, -119, -90, 84, 85, 85, 85, 86, 92, 92, 93, 96, 100, 103, 116, 119, 119, 124, 124, 129, 130, 134, 135, 144, 153, 154, 165, 176, 186, 188, 192, 194, 202, 212, 225, 225, 238, 250, 251, 257, 263, 265, 267, 272, 276, 298, 308, 316, 321, 324, 330, 331, 341, 346, 349, 354, 366, 370, 375, 391, 401, 402, 422, 427, 441, 442, 453, 462, 468, 493, 499, 512, 527, 535, 548, 558, 570, 595], "q = (1, 0, 0)": [-158, -119, -90, 84, 84, 85, 86, 88, 92, 92, 93, 94, 98, 102, 114, 118, 118, 124, 128, 130, 130, 134, 135, 146, 151, 154, 165, 175, 187, 188, 191, 192, 202, 213, 218, 228, 235, 253, 253, 254, 258, 268, 270, 273, 276, 296, 316, 320, 321, 329, 331, 333, 334, 339, 349, 359, 361, 366, 383, 385, 397, 406, 420, 431, 441, 441, 453, 460, 467, 496, 499, 512, 526, 534, 548, 558, 569, 594], "q = (0, 0, 1)": [-157, -92, -77, 33, 38, 39, 45, 62, 68, 82, 84, 92, 98, 102, 112, 112, 117, 118, 123, 129, 131, 133, 135, 136, 137, 138, 146, 162, 162, 166, 168, 173, 174, 180, 184, 203, 206, 218, 224, 244, 244, 249, 255, 267, 278, 279, 284, 297, 297, 302, 303, 303, 334, 337, 338, 339, 353, 355, 357, 379, 384, 393, 403, 412, 422, 437, 482, 490, 502, 525, 531, 538, 543, 550, 553, 576, 583, 592], "q = (1/2, 1/2, 1/2)": [-130, -127, 63, 66, 75, 80, 82, 82, 91, 93, 93, 98, 106, 109, 111, 116, 122, 122, 125, 126, 127, 138, 141, 152, 154, 163, 165, 175, 176, 180, 184, 184, 197, 212, 213, 220, 225, 225, 231, 232, 241, 242, 248, 253, 269, 271, 280, 300, 300, 308, 311, 312, 329, 333, 336, 337, 364, 367, 386, 393, 407, 408, 441, 448, 450, 455, 457, 463, 463, 483, 519, 520, 555, 559, 575, 578, 580, 585]}, "dispersion_cm-1": {"(ζ, 0, 0)": {"ζ = 0": [-157, -90, -79, 0, 0, 0, 61, 75, 77, 77, 89, 95, 95, 103, 105, 115, 116, 121, 123, 124, 133, 135, 135, 135, 135, 137, 144, 162, 162, 163, 167, 168, 174, 181, 187, 202, 216, 221, 223, 224, 240, 242, 257, 275, 278, 287, 287, 292, 298, 300, 303, 313, 334, 336, 338, 339, 353, 355, 357, 379, 384, 392, 400, 404, 423, 438, 484, 496, 502, 525, 531, 531, 538, 550, 560, 576, 583, 591], "ζ = 1/2*": [-134, -122, -90, 53, 72, 78, 79, 86, 88, 91, 101, 103, 106, 110, 114, 114, 118, 120, 130, 133, 136, 142, 144, 148, 150, 156, 160, 165, 166, 172, 172, 182, 204, 214, 220, 220, 229, 231, 233, 241, 248, 250, 262, 266, 267, 288, 289, 295, 305, 309, 312, 318, 329, 333, 337, 348, 355, 373, 381, 383, 389, 394, 394, 420, 422, 444, 483, 490, 516, 519, 520, 529, 538, 541, 551, 572, 588, 595], "ζ = 1": [-158, -119, -90, 84, 84, 85, 86, 88, 92, 92, 93, 94, 98, 102, 114, 118, 118, 124, 128, 130, 130, 134, 135, 146, 151, 154, 165, 175, 187, 188, 191, 192, 202, 213, 218, 228, 235, 253, 253, 254, 258, 268, 270, 273, 276, 296, 316, 320, 321, 329, 331, 333, 334, 339, 349, 359, 361, 366, 383, 385, 397, 406, 420, 431, 441, 441, 453, 460, 467, 496, 499, 512, 526, 534, 548, 558, 569, 594]}, "(0, ζ, 0)": {"ζ = 0": [-157, -90, -79, 0, 0, 0, 61, 75, 77, 77, 89, 95, 95, 103, 105, 115, 116, 121, 123, 124, 133, 135, 135, 135, 135, 137, 144, 162, 162, 163, 167, 168, 174, 181, 187, 202, 216, 221, 223, 224, 240, 242, 257, 275, 278, 287, 287, 292, 298, 300, 303, 313, 334, 336, 338, 339, 353, 355, 357, 379, 384, 392, 400, 404, 423, 438, 484, 496, 502, 525, 531, 531, 538, 550, 560, 576, 583, 591], "ζ = 1/2*": [-157, -109, 55, 69, 74, 77, 78, 84, 90, 93, 99, 104, 106, 107, 109, 111, 112, 124, 124, 128, 139, 139, 144, 145, 153, 158, 161, 161, 162, 174, 181, 185, 195, 201, 207, 217, 218, 223, 226, 232, 234, 251, 256, 260, 269, 278, 287, 305, 307, 309, 325, 325, 333, 341, 345, 351, 356, 361, 374, 391, 399, 413, 415, 434, 438, 444, 470, 472, 482, 488, 495, 523, 535, 553, 567, 573, 576, 577], "ζ = 1": [-158, -119, -90, 84, 85, 85, 85, 86, 92, 92, 93, 96, 100, 103, 116, 119, 119, 124, 124, 129, 130, 134, 135, 144, 153, 154, 165, 176, 186, 188, 192, 194, 202, 212, 225, 225, 238, 250, 251, 257, 263, 265, 267, 272, 276, 298, 308, 316, 321, 324, 330, 331, 341, 346, 349, 354, 366, 370, 375, 391, 401, 402, 422, 427, 441, 442, 453, 462, 468, 493, 499, 512, 527, 535, 548, 558, 570, 595]}, "(0, 0, ζ)": {"ζ = 0": [-157, -90, -79, 0, 0, 0, 61, 75, 77, 77, 89, 95, 95, 103, 105, 115, 116, 121, 123, 124, 133, 135, 135, 135, 135, 137, 144, 162, 162, 163, 167, 168, 174, 181, 187, 202, 216, 221, 223, 224, 240, 242, 257, 275, 278, 287, 287, 292, 298, 300, 303, 313, 334, 336, 338, 339, 353, 355, 357, 379, 384, 392, 400, 404, 423, 438, 484, 496, 502, 525, 531, 531, 538, 550, 560, 576, 583, 591], "ζ = 1/2*": [-157, -91, -78, 18, 21, 35, 52, 60, 81, 84, 87, 89, 96, 99, 110, 114, 117, 119, 123, 127, 132, 133, 135, 136, 137, 137, 145, 162, 162, 167, 168, 168, 174, 181, 186, 202, 210, 218, 224, 236, 242, 245, 256, 272, 278, 282, 285, 295, 298, 302, 303, 308, 334, 337, 338, 339, 353, 355, 357, 379, 384, 392, 404, 406, 423, 437, 483, 493, 502, 525, 531, 536, 539, 550, 557, 576, 583, 591], "ζ = 1": [-157, -92, -77, 33, 38, 39, 45, 62, 68, 82, 84, 92, 98, 102, 112, 112, 117, 118, 123, 129, 131, 133, 135, 136, 137, 138, 146, 162, 162, 166, 168, 173, 174, 180, 184, 203, 206, 218, 224, 244, 244, 249, 255, 267, 278, 279, 284, 297, 297, 302, 303, 303, 334, 337, 338, 339, 353, 355, 357, 379, 384, 393, 403, 412, 422, 437, 482, 490, 502, 525, 531, 538, 543, 550, 553, 576, 583, 592]}}, "density_of_states": {"bin_width_cm-1": 40, "percent_of_modes": [0, 4, 14, 13, 8, 8, 8, 7, 8, 5, 5, 4, 4, 5, 4], "percent_imaginary": 3.5}, "mean_frequency_cm-1": null, "zero_point_energy_meV_per_atom": null, "vibrational_entropy_J_per_K_mol_atoms": null, "isochoric_heat_capacity_J_per_K_mol_atoms": null}, "structure": {"cell": {"a": 7.633, "b": 7.781, "c": 23.441}, "sites": [["Ba", "16j", 0.25, 0.25, 0.0922], ["Y", "8f", 0.25, 0.25, 0.25], ["Cu", "4a", 0, 0, 0], ["Cu", "8i", 0, 0, 0.1788], ["Cu", "8i", 0, 0, 0.3219], ["Pd", "4b", 0, 0, 0.5], ["O", "8h", 0, 0.2398, 0], ["O", "8i", 0, 0, 0.0794], ["O", "8i", 0, 0, 0.4156], ["O", "16m", 0, 0.2489, 0.1891], ["O", "16n", 0.249, 0, 0.1896]], "relaxed_in": "r²SCAN", "starting_structure": "a calculated one from the Alexandria database"}, "ground_state": {"method": "r²SCAN", "program": "our DFT code", "energy_above_hull_meV_per_atom": 20, "magnetic_order": "ferrimagnetic"}, "notes_on_the_results": {"notes": ["The imaginary modes weren't calculated again with more k-points, although too few can make one where the bands are steep.", "There are imaginary modes at 5 of the 5 wavevectors that were calculated. The lowest calculated mode is 158i cm⁻¹ at the zone-boundary point q = (1, 0, 0). It has 100% of its kinetic energy on O, and moves the atoms mostly along a. O moves furthest. So in r²SCAN the crystal would distort at 0 K, but that functional can invent such a mode in a magnetic metal. In our test it gave a stable ferromagnet (hcp Co) a mode of about 250i cm⁻¹ in two codes, where PBEsol has a real one at 266 cm⁻¹.", "The sums over the modes don't count as values, since they need every mode to be real. With every imaginary mode, which is 3.5% of all, taken as a real one of the same size, the sums over the zone give a mean frequency of 266 cm⁻¹, a zero-point energy of 49.5 meV per atom, and at 298 K an entropy of 25.3 and a heat capacity of 21.2 J/(K·mol of atoms).", "It's calculated as a metal, without LO–TO splitting, so if the real crystal has a gap, the top of each band of modes may be too low."]}, "run_times": {"this_property": ["Our DFT code, r²SCAN single point, 107 runs (spin-polarised): from 68 s (26 atoms, 192 k-points) to 9.6 min (52 atoms, 96 k-points) on 16 vCPUs, summing to 9.4 h.", "phonopy, phonon spectrum and thermal properties from given force constants (26 atoms): 2 s on 4 vCPUs (AMD EPYC).", "phonopy, phonon density of states from given force constants (26 atoms): 1 s on 4 vCPUs (AMD EPYC).", "phonopy, phonon dispersion from given force constants (26 atoms): 1 s on 4 vCPUs (AMD EPYC).", "Together these used 150 vCPU-hours."]}}